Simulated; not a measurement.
{"material": "amorphous In₃₆Al₂₇Si₂₃Sn₁₄ oxide", "family": "amorphous oxide semiconductors", "design": {"base": "In", "second": "Al", "second_percent": 27, "third": "Sn", "third_percent": 14, "fourth": "Si", "fourth_percent": 23}, "nominal_atomic_percent": {"Al": 10.06, "In": 13.41, "O": 62.76, "Si": 8.57, "Sn": 5.21}, "method": "One cell of this glass, which learned potentials quenched from the melt and DFT then relaxed. One cell's values scatter about the glass's. Springs kept the hot anions from pairing. So fast a quench leaves more disorder than a real glass has, and the composition may really crystallise or unmix. VASP then calculated the cells in r²SCAN+rVV10 at one k-point, without spin. A cell counts as relaxed if no force is over 0.15 eV/Å. A learned potential proposes how the ions follow a strain or a field, and directions in which it slides are pinned. That can leave one cell's modulus a fifth too high. The moduli are Voigt's averages, an upper bound. Neighbours are counted within 1.32 times the cation's usual distance to its three nearest anions, and their means are over the cations. The mean bond length averages each kind of bond's median. The formation energy is from the elements' crystals and molecules, whose runs had their own cutoff and k-meshes, with no correction. The electrons' responses are plain r²SCAN's. The spectrum is of independent electrons on a finer mesh, with the empty bands raised by HSE06's shift. Tauc's line is fitted where α is 30,000 to 200,000 per cm, and no gap is given where it ends well below the cells' lowest transitions. The index is at 633 nm, from ε∞ in a finite field, with that spectrum's dispersion.", "check_against_measurements": {"summary": "Against measurements on dense films and bulk glasses of oxides and oxynitrides, this method's mean error, and its root-mean-square error in a change, were: density 1% low and 5% (45 cases); Young's modulus 18% low and 21% (29 cases); index 1% high and 3% (34 cases); dielectric constant κ 3% low and 37% (76 cases); Tauc gap 13% low and 23% (31 cases, and 1 with no value). Over amorphous materials of all sorts, they were 1% high and 2% for 50 bond lengths, and 1% high and 13% for 53 coordination numbers. No formation energy or thermal conductivity was compared.", "properties": {"density": {"bar": "met", "least_change_taken_as_resolved": "12%"}, "Young's modulus": {"bar": "missed, with an error in a change of 21% (23% among films), against a bar of 11% and 64% for predicting no change", "least_change_taken_as_resolved": "26%"}, "refractive index": {"bar": "missed, with an error in a change of 4.1% among films, against a bar of 3.5% and 19% for predicting no change", "least_change_taken_as_resolved": "7%"}, "dielectric constant κ": {"bar": "missed, with an error in a change of 37% (45% among films), against a bar of 15% and 90% for predicting no change", "least_change_taken_as_resolved": "57%"}, "mean bond length": {"bar": "missed, with an error in a change of 2.7% among films, against a bar of 2% and 22% for predicting no change", "least_change_taken_as_resolved": "4%"}, "mean coordination number": {"bar": "missed, with an error in a change of 13% (15% among films), against a bar of 10% and 69% for predicting no change", "least_change_taken_as_resolved": "17%"}}}, "atoms_in_the_cell": {"Al": 11, "In": 13, "O": 62, "Si": 8, "Sn": 5}, "density_g_per_cm3": 4.73, "youngs_modulus_gpa": 118.501, "mean_coordination": 5.027, "mean_bond_length_angstrom": 1.956, "formation_energy_ev_per_atom": -2.435, "static_dielectric_constant": 9.446, "refractive_index": 1.813, "bulk_modulus_gpa": 102.037, "shear_modulus_gpa": 45.353, "electronic_dielectric_constant": 3.191, "hse06_gap_between_levels_at_gamma_ev": 3.27, "failures": [], "structure_from_the_learned_potential": {"cubic_cell_side_angstrom": 10.848, "positions_angstrom": {"Al": [[8.644, 3.537, 8.525], [7.923, 2.508, 5.921], [6.122, 1.25, 0.772], [2.716, 9.397, 9.78], [0.174, 3.486, 6.835], [7.552, 6.274, 2.069], [2.919, 2.435, 5.842], [2.657, 3.75, 8.21], [3.852, 1.13, 2.857], [6.073, 9.217, 2.527], [7.181, 0.812, 3.513]], "In": [[8.257, 9.23, 0.628], [2.502, 4.31, 3.587], [5.579, 1.874, 7.948], [7.428, 6.782, 9.539], [5.152, 10.71, 5.498], [2.965, 7.494, 1.906], [7.277, 8.929, 7.081], [0.187, 7.886, 10.625], [0.77, 1.577, 9.119], [4.593, 5.617, 7.17], [10.841, 7.168, 3.993], [3.803, 3.077, 0.084], [9.418, 2.183, 1.218]], "O": [[5.934, 3.161, 0.25], [0.504, 5.181, 3.608], [0.769, 8.651, 8.679], [4.591, 8.397, 3.001], [1.277, 3.083, 5.055], [0.579, 6.074, 9.573], [10.62, 6.876, 6.215], [8.279, 6.217, 5.206], [9.223, 5.979, 2.582], [10.397, 0.966, 10.7], [7.563, 2.4, 7.649], [1.324, 4.839, 7.402], [10.248, 2.854, 8.364], [7.288, 9.821, 3.724], [2.976, 7.716, 9.124], [9.341, 4.759, 7.232], [2.015, 0.22, 10.045], [4.373, 1.455, 1.235], [5.654, 8.719, 5.752], [2.524, 10.766, 2.698], [4.442, 9.721, 9.807], [7.036, 3.936, 5.456], [3.523, 5.249, 9.076], [5.315, 0.31, 3.396], [4.237, 6.705, 0.422], [3.2, 6.251, 3.707], [1.128, 6.602, 1.311], [1.713, 2.334, 7.347], [1.562, 8.484, 3.524], [4.026, 2.691, 8.94], [5.961, 10.524, 7.7], [1.808, 3.371, 9.908], [9.729, 2.488, 5.823], [3.249, 9.612, 5.064], [2.028, 8.991, 0.554], [0.947, 0.088, 4.803], [9.605, 8.671, 3.675], [10.276, 9.442, 1.048], [3.452, 2.426, 3.994], [0.37, 1.45, 2.264], [7.223, 5.473, 0.534], [5.586, 6.138, 5.482], [6.617, 5.446, 3.248], [7.453, 1.646, 1.949], [8.76, 9.745, 6.008], [8.98, 7.478, 10.621], [8.472, 3.183, 10.412], [9.105, 0.499, 3.856], [6.465, 10.277, 1.118], [10.536, 4.133, 1.169], [5.459, 6.852, 8.781], [9.497, 3.249, 3.233], [7.11, 7.925, 1.858], [6.941, 1.257, 5.196], [3.057, 6.984, 6.518], [3.657, 3.902, 6.607], [7.181, 4.651, 9.012], [7.117, 9.093, 9.422], [8.263, 7.157, 7.622], [2.714, 4.201, 1.462], [6.231, 0.851, 9.872], [4.158, 1.316, 6.45]], "Si": [[1.997, 9.958, 4.072], [5.875, 10.188, 9.339], [7.126, 4.086, 10.575], [10.116, 4.646, 2.676], [6.894, 5.371, 4.807], [8.805, 9.799, 4.413], [9.139, 6.23, 6.591], [4.086, 6.684, 9.702]], "Sn": [[0.944, 10.773, 1.018], [1.355, 6.884, 7.8], [4.123, 7.664, 4.874], [10.726, 1.724, 4.235], [1.245, 4.924, 0.214]]}}, "structure_relaxed_by_dft": {"cubic_cell_side_angstrom": 10.811, "positions_angstrom": {"Al": [[8.605, 3.532, 8.492], [7.916, 2.513, 5.89], [6.071, 1.243, 0.721], [2.559, 9.294, 9.631], [0.178, 3.465, 6.834], [7.502, 6.29, 2.056], [2.901, 2.43, 5.811], [2.635, 3.658, 8.212], [3.859, 1.14, 2.857], [6.037, 9.218, 2.52], [7.174, 0.824, 3.463]], "In": [[8.225, 9.27, 0.617], [2.491, 4.305, 3.545], [5.528, 1.91, 7.873], [7.38, 6.805, 9.512], [5.153, 10.667, 5.47], [2.97, 7.494, 1.921], [7.303, 8.927, 7.036], [0.185, 7.86, 10.643], [0.711, 1.504, 9.083], [4.616, 5.553, 7.221], [0.032, 7.145, 4.006], [3.758, 3.07, 0.063], [9.382, 2.185, 1.193]], "O": [[5.896, 3.153, 0.195], [0.49, 5.171, 3.583], [0.972, 8.725, 8.689], [4.589, 8.368, 3.032], [1.288, 3.099, 5.023], [0.434, 6.075, 9.502], [10.638, 6.888, 6.249], [8.295, 6.238, 5.202], [9.174, 5.979, 2.525], [10.277, 0.894, 10.671], [7.521, 2.41, 7.612], [1.364, 4.804, 7.414], [10.191, 2.815, 8.339], [7.297, 9.806, 3.681], [2.889, 7.476, 9.281], [9.352, 4.747, 7.211], [1.969, 0.214, 10.043], [4.345, 1.465, 1.231], [5.694, 8.68, 5.712], [2.538, 10.749, 2.755], [4.275, 9.661, 9.445], [7.066, 3.961, 5.46], [3.55, 5.059, 9.251], [5.313, 0.278, 3.362], [4.331, 6.646, 0.555], [3.163, 6.245, 3.741], [1.162, 6.565, 1.262], [1.678, 2.305, 7.301], [1.55, 8.481, 3.511], [3.938, 2.55, 8.917], [6.007, 10.557, 7.577], [1.725, 3.306, 9.86], [9.716, 2.48, 5.795], [3.233, 9.548, 5.117], [2.081, 8.985, 0.581], [0.938, 0.099, 4.835], [9.581, 8.608, 3.668], [10.258, 9.401, 1.122], [3.474, 2.447, 3.983], [0.432, 1.499, 2.23], [7.2, 5.481, 0.52], [5.59, 6.122, 5.528], [6.595, 5.478, 3.263], [7.411, 1.646, 1.895], [8.778, 9.76, 5.969], [8.952, 7.566, 10.515], [8.431, 3.189, 10.359], [9.114, 0.508, 3.777], [6.397, 10.252, 1.082], [10.476, 4.134, 1.128], [5.394, 6.744, 8.821], [9.457, 3.246, 3.199], [7.089, 7.941, 1.828], [6.93, 1.297, 5.129], [3.106, 6.961, 6.587], [3.69, 3.851, 6.65], [7.155, 4.666, 8.954], [6.984, 9.049, 9.343], [8.263, 7.155, 7.613], [2.646, 4.167, 1.438], [6.109, 0.823, 9.795], [4.117, 1.293, 6.397]], "Si": [[2.001, 9.932, 4.11], [5.754, 10.152, 9.186], [7.086, 4.096, 10.518], [10.065, 4.652, 2.637], [6.899, 5.395, 4.817], [8.81, 9.78, 4.369], [9.15, 6.231, 6.595], [4.081, 6.533, 9.811]], "Sn": [[0.958, 10.734, 1.034], [1.39, 6.84, 7.804], [4.14, 7.622, 4.905], [10.718, 1.737, 4.2], [1.209, 4.901, 0.145]]}}, "run_times": ["melt and quench on the learned potential PET-MAD-S 1.6 (with VASP's single points, to correct its pressure), 6 runs (99 to 102 atoms): 2,763 to 4,845 s each on 16 vCPUs (AMD EPYC, Intel Xeon).", "r²SCAN+rVV10 relaxation in VASP, 6 runs (99 to 102 atoms): 516 to 4,507 s each on 16 vCPUs (AMD EPYC, Intel Xeon).", "r²SCAN response to a field in VASP, 4 runs (99 to 102 atoms): 898 to 2,248 s each on 16 vCPUs (AMD EPYC, Intel Xeon).", "r²SCAN+rVV10 force constants in VASP, 4 runs (99 to 102 atoms): 571 to 1,429 s each on 16 vCPUs (AMD EPYC, Intel Xeon).", "r²SCAN+rVV10 elastic constants in VASP, with no result: 983 s on 16 vCPUs (Intel Xeon).", "HSE06 levels in VASP, 4 runs (99 to 102 atoms): 131 to 280 s each on 16 vCPUs (AMD EPYC, Intel Xeon).", "r²SCAN optical spectrum in VASP, 4 runs (99 to 102 atoms): 1,244 to 1,596 s each on 16 vCPUs (AMD EPYC).", "r²SCAN+rVV10 elastic constants in VASP, 5 runs (99 to 102 atoms): 1,428 to 1,815 s each on 16 vCPUs (AMD EPYC)."]}